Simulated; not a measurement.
{"formula": "K2NaBP2", "space_group": "C2/m", "property": "Seebeck coefficient against doping and temperature", "of": {"carriers": "electrons"}, "method": {"name": "Boltzmann equation at a constant relaxation time, on HSE06's bands with spin–orbit coupling, as our own script fitted them to its levels and r²SCAN's", "program": "The DFT code and BoltzTraP2 26.3.1", "known_error": "In our only tests with gaps over 1 eV in r²SCAN, on three oxides and TiCoSb, whose gaps reach 2.2 eV, it fell short of all 14 measured coefficients, typically by a third. Our checks add no k-points between the lines that a note describes, so a value can occasionally be off by several times what they show, above all where many bands cross near an edge, as in a supercell."}, "notes": ["Each mass is that of one parabolic band with as many electrons and the same conductivity or Seebeck coefficient.", "The values without an axis are for grains of all orientations side by side. In so low a symmetry the axes are the conductivity's principal ones, which are found anew at each doping and temperature.", "While one sign of carrier conducts, the coefficient depends on how the relaxation time changes with energy, and not on its length. The second set of values has scattering in proportion to the density of states, which in doped crystals missed measurements by more, nearly always falling short, and sometimes had the wrong sign.", "The highest power factor is sought among the dopings of 10¹⁷ to 10²¹ per cm³ that give the coefficient the carriers' own sign, and leave the Fermi level within 0.5 eV of the gap.", "Doping only moves the Fermi level in the static crystal's bands, which is crude at 10²¹ per cm³. Phonon drag and polarons are left out, and whether the crystal can be so doped or so heated isn't calculated.", "The remaining notes are on the crystal's structure and ground state.", "The gap in r²SCAN+rVV10 is typically 20 to 30% too narrow, by our tests."], "values": {"net_doping_per_cm3": [1e+18, 1e+19, 1e+20, 1e+21], "seebeck_coefficient_microvolt_per_K": {"300 K": [-625, -427, -233, -77], "600 K": [-707, -509, -312, -129], "900 K": [-749, -550, -353, -160]}, "seebeck_coefficient_with_scattering_by_density_of_states_microvolt_per_K": {"300 K": [-579, -381, -189, -25], "600 K": [-658, -460, -263, -87], "900 K": [-710, -511, -314, -131]}, "seebeck_coefficient_by_axis_microvolt_per_K": {"best conducting": {"300 K": [-615, -417, -222, -62], "600 K": [-691, -493, -296, -115], "900 K": [-733, -535, -337, -147]}, "second": {"300 K": [-641, -443, -248, -83], "600 K": [-715, -517, -319, -129], "900 K": [-751, -552, -354, -158]}, "third": {"300 K": [-648, -451, -264, -127], "600 K": [-767, -569, -372, -177], "900 K": [-801, -603, -404, -202]}}, "conductivity_over_relaxation_time_1e18_per_ohm_m_s": {"300 K": [0.021, 0.21, 2.1, 17], "600 K": [0.017, 0.17, 1.7, 14], "900 K": [0.014, 0.14, 1.4, 12]}, "conductivity_over_relaxation_time_by_axis_1e18_per_ohm_m_s": {"best conducting": {"300 K": [0.04, 0.4, 3.9, 27], "600 K": [0.029, 0.29, 2.8, 22], "900 K": [0.022, 0.22, 2.1, 18]}, "second": {"300 K": [0.019, 0.19, 1.9, 18], "600 K": [0.017, 0.17, 1.6, 14], "900 K": [0.014, 0.14, 1.4, 12]}, "third": {"300 K": [0.0048, 0.048, 0.48, 5.8], "600 K": [0.0056, 0.056, 0.57, 6.1], "900 K": [0.006, 0.06, 0.6, 6.0]}}, "fermi_level_above_the_conduction_band_bottom_eV": {"300 K": [-0.12, -0.06, 0.0, 0.11], "600 K": [-0.31, -0.19, -0.07, 0.08], "900 K": [-0.52, -0.34, -0.15, 0.05]}, "conductivity_mass_in_electron_masses": {"300 K": [1.3, 1.3, 1.4, 1.7], "600 K": [1.7, 1.7, 1.7, 2.0], "900 K": [2.0, 2.0, 2.1, 2.4]}, "seebeck_mass_in_electron_masses": {"300 K": [2.8, 2.8, 2.7, 2.7], "600 K": [2.6, 2.6, 2.6, 2.5], "900 K": [2.4, 2.4, 2.4, 2.2]}, "highest_power_factor_over_relaxation_time_1e10_W_per_m_K2_s": {"300 K": 13, "600 K": 25, "900 K": 31}, "doping_at_that_power_factor_per_cm3": {"300 K": 3e+20, "600 K": 6e+20, "900 K": 7e+20}, "seebeck_coefficient_at_that_power_factor_microvolt_per_K": {"300 K": -158, "600 K": -172, "900 K": -185}, "gap_of_these_bands_eV": 2.54}, "structure": {"cell": {"a": 12.406, "b": 4.959, "c": 12.019, "beta": 120.44}, "sites": [["K", "4i", 0.3234, 0, 0.4086], ["K", "4i", 0.4844, 0, 0.8227], ["Na", "4i", 0.2022, 0, 0.8669], ["B", "2a", 0, 0, 0], ["B", "2c", 0, 0, 0.5], ["P", "4i", 0.0323, 0, 0.3722], ["P", "4i", 0.1654, 0, 0.0896]], "relaxed_in": "r²SCAN+rVV10", "starting_structure": "a measured one from the Crystallography Open Database"}, "ground_state": {"method": "r²SCAN+rVV10", "program": "dft", "energy_above_hull_meV_per_atom": 0, "magnetic_order": "none"}, "notes_on_the_results": {"notes": ["The bands are r²SCAN's, corrected by a fit to HSE06's own levels at 41 k-points. Near the edges the fit misses a point that is left out of it by about 7 meV, on average.", "The bands have a gap of 2.54 eV, against a gap of 2.14 eV in r²SCAN with spin–orbit coupling.", "Within 0.3 eV of their bottom, the conduction bands have minima at the zone-boundary point k = (0.5, 0.5, −0.5) (2 valleys), at Γ (one valley, 0.04 eV higher), at a point near k = (0.52, 0, 0.08) (2 valleys, 0.10 eV higher) and at a point near k = (0, 0.55, 0.5) (2 valleys, 0.25 eV higher). Here k is in the reciprocal axes of the conventional cell. Valleys with a barrier of under 15 meV between them count as one. Where two bands cross, the interpolation can make the crossing look like a valley.", "The sums count the calculated bands' states within 1.2 eV of the band edges, with BoltzTraP2's limit on the Fermi function's argument (fd._FD_XMAX) set to 60. For the second set, our script finds the mean squared velocity at each energy in bins of 0.005 meV, on up to eight randomly shifted k-meshes.", "BoltzTraP2 interpolated the bands from 559 k-points that symmetry leaves distinct, and misses further points near the edges by about 1 meV. The crystal's lattice planes lie up to 10.4 Å apart, so each k-point near a band edge was put on a line of 12 across the zone, at right angles to those planes. As a check, the sums were repeated with lines of half as many, and with a Fourier series that is smoother from one line to the next, each time with other random shifts. That changes the given tables of Seebeck coefficients and conductivities by 2% or less, with a coefficient's size taken as at least 86 μV/K and at most 500."]}, "run_times": {"this_property": ["r²SCAN single point, 2 runs (12 atoms): 12 s (30 k-points) and 17 s (144 k-points) on 4 vCPUs (AMD EPYC).", "r²SCAN single point with band energies (12 atoms, 30 k-points, bands at 52 k-points): 7 s on 16 vCPUs (AMD EPYC).", "r²SCAN single point with band energies, 2 runs (12 atoms, 30 k-points): 9 s (bands at 12 k-points) and 15 s (bands at 35 k-points) on 4 vCPUs (AMD EPYC).", "r²SCAN+SOC single point with band energies, 5 runs (12 atoms, 30 k-points): from 11 s (bands at 11 k-points) to 27 s (bands at 95 k-points) on 16 vCPUs (AMD EPYC), summing to 96 s.", "Gaussian-process model of a hybrid's correction to the bands, 3 runs: 1 s each on 4 vCPUs (AMD EPYC), summing to 3 s.", "HSE06+SOC single point with band energies, 2 runs (12 atoms, 24 k-points, light settings): 82 s (bands at 12 k-points) and 93 s (bands at 18 k-points) on 16 vCPUs (AMD EPYC).", "r²SCAN+SOC single point with band energies, 3 runs (12 atoms, 30 k-points): from 26 s (bands at 120 k-points) to 3.0 min (bands at 121 k-points) on 16 vCPUs (Intel Xeon), summing to 4.2 min.", "BoltzTraP2, band interpolation and Boltzmann transport, 3 runs (12 atoms, 9 bands): from 8 s (286 irreducible k-points) to 13 s (559 irreducible k-points) on 4 vCPUs (AMD EPYC), summing to 31 s.", "BoltzTraP2, band interpolation and search for valleys (12 atoms, 9 bands, 204 irreducible k-points): 3 s on 4 vCPUs (AMD EPYC).", "Together these used 2.4 vCPU-hours."]}}